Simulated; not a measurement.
{"formula": "Sc8Sb3PTe4", "space_group": "R-3m", "property": "relaxed structure and formation energy", "method": {"name": "r²SCAN", "program": "dft", "known_error": "On compounds other than oxides and halides in our tests, it missed measured formation enthalpies by 0.06 eV per atom and volumes by 1.6% on average. Its competing phases and elements may have used any of our builds. Put on one zero, their energies agreed within 0.13 meV per atom in nine of ten, but about one magnetic run in fifty ended in another state."}, "notes": ["A learned potential took the relaxation's first steps, and DFT finished it. No distortion of lower symmetry was looked for, except any that an order of spins or orbitals brings, so the crystal may be unstable against one.", "The values with spin–orbit coupling rest on a further run, with no atom moved. All the others leave it out.", "The hull is built from a list of measured and predicted phases of these elements, in the same method. Most of those were relaxed by a learned potential and then loosely by DFT, which in a few left the potential's cell as it was.", "In our tests the cohesive energies of 22 transition metals missed by 0.4 eV per atom on average, and a compound carries its elements' errors in proportion.", "The states at the Fermi level are averaged over about 0.1 eV.", "A label such as Sc1 counts that element's sites, in the structure's order.", "Our list of phases has no other structure of this formula, so none was compared."], "values": {"formation_energy_eV_per_atom": -1.306, "energy_above_hull_meV_per_atom": 50, "cohesive_energy_eV_per_atom": 4.58, "band_gap_eV": 0.0, "states_at_fermi_level_per_eV_per_atom": 0.58, "unenhanced_sommerfeld_coefficient_mJ_per_K2_per_mol_of_atoms": 1.36, "density_g_per_cm3": 5.32, "volume_Å3_per_atom": 24.7, "magnetic_order": "none", "formation_energy_with_spin_orbit_eV_per_atom": -1.302, "band_gap_with_spin_orbit_eV": 0.0, "states_at_fermi_level_with_spin_orbit_per_eV_per_atom": 0.58, "dimensions_of_bonding": 3, "is_polar": false, "nearest_neighbours_Å": {"Sc–P": 2.67, "Sc–Sb": 2.86, "Sc–Te": 2.97}, "neighbours": {"Sc1": "3 Sb at 2.86 Å and 3 Te at 2.97 Å", "Sc2": "1 P at 2.67 Å, 2 Sb at 2.88 Å and 3 Te (2 at 2.97 and 1 at 3.16 Å) [ScPTe₃, with angles of 84, 88, 94 and 178°]", "Sb": "6 Sc (2 at 2.86 and 4 at 2.88 Å) [octahedron, angles 81 to 99°]", "P": "6 Sc at 2.67 Å [PSc₆ octahedron]", "Te1": "6 Sc at 3.16 Å [TeSc₆ octahedron]", "Te2": "6 Sc at 2.97 Å [TeSc₆ octahedron, angles 80 to 100°]"}, "shortest_distances_of_other_pairs_Å": {"Sc–Sc": 3.73}, "lowest_mixture_of_other_formulas": [{"formula": "Sc2SbTe", "space_group": "P6_3/mmc", "share_of_atoms": 0.75, "formation_energy_eV_per_atom": -1.27, "structure_is_by_analogy": true}, {"formula": "Sc2PTe", "space_group": "P6_3/mmc", "share_of_atoms": 0.25, "formation_energy_eV_per_atom": -1.615, "structure_is_by_analogy": true}], "energy_above_that_mixture_meV_per_atom": 50}, "structure": {"cell": {"a": 8.211, "c": 20.301}, "sites": [["Sc", "6c", 0, 0, 0.2456], ["Sc", "18h", 0.1552, 0.8448, 0.574], ["Sb", "9d", 0.5, 0, 0.5], ["P", "3b", 0, 0, 0.5], ["Te", "3a", 0, 0, 0], ["Te", "9e", 0.5, 0, 0]], "relaxed_in": "r²SCAN", "before_relaxation": {"source": "a calculated one from the Alexandria database", "space_group": "R-3m", "cell": {"a": 8.222, "c": 20.287}, "sites": [["Sc", "6c", 0, 0, 0.2462], ["Sc", "18h", 0.1545, 0.8455, 0.5743], ["Sb", "9d", 0.5, 0, 0.5], ["P", "3b", 0, 0, 0.5], ["Te", "3a", 0, 0, 0], ["Te", "9e", 0.5, 0, 0]]}}, "notes_on_the_results": {"notes": ["Through its 3 Te, Sc1 shares edges with 3 Sc, and corners with 9 Sc (Sc–Te–Sc 88 to 180°). Through its 1 P and 3 Te, Sc2 shares edges with 5 Sc, and corners with 10 Sc (Sc–P/Te–Sc 88 to 180°). That count leaves out Sb.", "The formation energy is relative to hcp Sc (ferromagnetic in r²SCAN, unlike the real metal; the moments lower that metal by about 40 meV per Sc atom), rhombohedral Sb, black P (measured enthalpies usually start from red P or else from white P, which lies higher) and trigonal Te.", "No lower state came from starting with parallel or opposed spins."]}, "run_times": {"relaxation_and_ground_state": ["The learned potential PET-MAD, first guess at the structure, which DFT may not use (16 atoms): 17 s on 4 vCPUs (Intel Xeon).", "r²SCAN single point, 3 runs (16 atoms): from 11 s (108 k-points, light settings) to 23 s (3×3×3 k-mesh, spin-polarised) on 4 vCPUs, summing to 45 s.", "r²SCAN single point, 9 runs: from 8 s to 34 s (both of those: 16 atoms, 108 k-points, spin-polarised, light settings) on 16 vCPUs, summing to 2.6 min.", "r²SCAN relaxation (16 atoms, 100 k-points, 4 steps): 11 s on 16 vCPUs (AMD EPYC).", "r²SCAN single point with band energies (16 atoms, 5×5×5 k-mesh, bands at 65 k-points): 24 s on 16 vCPUs (Intel Xeon).", "r²SCAN single point with density of states (16 atoms, 4×4×4 k-mesh, 8×8×8 k-mesh for the density of states): 12 s on 16 vCPUs (AMD EPYC).", "r²SCAN+SOC single point with density of states (16 atoms, 4×4×4 k-mesh, 8×8×8 k-mesh for the density of states): 28 s on 16 vCPUs (AMD EPYC).", "Together these used 65 vCPU-minutes."]}}